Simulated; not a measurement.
{"formula": "Ra2CdNpO6", "space_group": "Fm-3m", "property": "relaxed structure and formation energy", "method": {"name": "r²SCAN", "program": "dft", "known_error": "On compounds of Pa to Cm in our tests, with or without rVV10, it missed over 50 measured formation enthalpies by 0.07 to 0.08 eV per atom and 147 volumes by 2.2% on average."}, "notes": ["DFT took every step of the relaxation. No distortion of lower symmetry was looked for, except any that an order of spins or orbitals brings, so the crystal may be unstable against one.", "The values with spin–orbit coupling rest on a further run, with no atom moved and the spins started along c. All the others leave it out. With Pa to Cm we haven't tested the coupling's effect on the formation energy against measurement, and it can differ much between functionals and between programs.", "The hull is built from a list of measured and predicted phases of these elements, in the same method. Most of those were relaxed by a learned potential and then loosely by DFT, which in a few left the potential's cell as it was.", "In our tests the cohesive energies of Th to Cm missed by up to 1 eV per atom.", "The formation energy is relative to bcc Ra, hcp Cd, α-Np and O₂ molecules.", "Our list of phases has no other structure of this formula, so none was compared.", "Nearly all the compounds of Ra from which the hull is built are copies of like elements' compounds, so a missing competing phase is likelier than usual.", "A partly filled 5f shell has several states in r²SCAN, and a calculation can end in one that is up to 0.1 eV per atom above the lowest, with another gap and another ranking of the magnetic orders.", "The moments on neptunium are the spins alone, without the orbital moment, which opposes the spin and is usually as large or larger. The real moments on neptunium, and their order, may be quite different, or they may vanish.", "Radium and neptunium have no stable isotopes, so this crystal is radioactive.", "Its gap is called direct or indirect in the zone of the magnetic cell, which is twice as large as the crystal's primitive cell and folds its bands. r²SCAN puts the filled 5f levels of neptunium too high and the empty ones too low, so the real gap may be much wider than r²SCAN's, as it was by 1.5 to 2 eV in our tests of three dioxides.", "With spin–orbit coupling a gap in r²SCAN is usually too narrow, so it needn't be nearer the real one than the gap without.", "r²SCAN can choose the wrong magnetic order, or give one to a crystal that really has none."], "values": {"formation_energy_eV_per_atom": -2.835, "energy_above_hull_meV_per_atom": 0, "cohesive_energy_eV_per_atom": 5.38, "band_gap_eV": 2.34, "gap_is_direct": false, "least_direct_gap_eV": 2.36, "density_g_per_cm3": 9.07, "volume_Å3_per_atom": 16.43, "magnetic_order": "antiferromagnetic", "kind_of_order_is_decided_in_this_method": true, "net_moment_μB_per_formula_unit": 0.0, "formation_energy_with_spin_orbit_eV_per_atom": -2.861, "band_gap_with_spin_orbit_eV": 1.94, "dimensions_of_bonding": 3, "is_polar": false, "nearest_neighbours_Å": {"Np–O": 2.06, "Cd–O": 2.28, "Ra–O": 3.08}, "neighbours": {"Ra": "12 O at 3.08 Å [RaO₁₂ cuboctahedron]", "Cd": "6 O at 2.28 Å [CdO₆ octahedron]", "Np": "6 O at 2.06 Å [NpO₆ octahedron]", "O": "1 Np at 2.06 Å, 1 Cd at 2.28 Å and 4 Ra at 3.08 Å"}, "shortest_distances_of_other_pairs_Å": {"Ra–Cd": 3.77, "Ra–Np": 3.77}, "lowest_mixture_of_other_formulas": [{"formula": "Ra2NpO5", "space_group": "C2/c", "share_of_atoms": 0.8, "formation_energy_eV_per_atom": -3.155, "structure_is_by_analogy": true}, {"formula": "CdO", "space_group": "Fm-3m", "share_of_atoms": 0.2, "formation_energy_eV_per_atom": -1.257, "structure_is_from": "the Materials Project"}], "energy_above_that_mixture_meV_per_atom": -60}, "structure": {"cell": {"a": 8.695}, "sites": [["Ra", "8c", 0.25, 0.25, 0.25], ["Cd", "4a", 0, 0, 0], ["Np", "4b", 0.5, 0.5, 0.5], ["O", "24e", 0.2627, 0, 0]], "relaxed_in": "r²SCAN", "before_relaxation": {"source": "a guess, made by putting other elements into another crystal's structure, with its cell estimated from like compounds, by learned potentials and a fit to DFT's volumes", "space_group": "Fm-3m", "cell": {"a": 8.726}, "sites": [["Ra", "8c", 0.25, 0.25, 0.25], ["Cd", "4a", 0, 0, 0], ["Np", "4b", 0.5, 0.5, 0.5], ["O", "24e", 0.2621, 0, 0]]}}, "notes_on_the_results": {"notes": ["Through its 12 O, Ra shares faces with 6 Ra, 4 Cd and 4 Np, and corners with 12 Ra. Through its 6 O, Cd shares faces with 8 Ra, and corners with 6 Np. Through its 6 O, Np shares faces with 8 Ra, and corners with 6 Cd.", "The relaxed crystal is itself among the listed phases, one built by analogy with a form of Ba₂CdUO₆."]}, "run_times": {"relaxation_and_ground_state": ["r²SCAN single point, 7 runs: from 7 s (10 atoms, 4×4×4 k-mesh, light settings) to 35 s (10 atoms, 6×6×6 k-mesh, spin-polarised) on 4 vCPUs (Intel Xeon), summing to 2.8 min.", "r²SCAN single point, 3 runs (20 atoms, spin-polarised): from 14 s (108 k-points) to 24 s (32 k-points, light settings) on 16 vCPUs, summing to 60 s.", "r²SCAN relaxation (10 atoms, 4×4×4 k-mesh, spin-polarised, 4 steps): 55 s on 4 vCPUs (Intel Xeon).", "r²SCAN single point with band energies, 2 runs (20 atoms, 108 k-points, spin-polarised): 43 s (bands at 43 k-points) and 52 s (bands at 11 k-points) on 16 vCPUs (Intel Xeon).", "r²SCAN single point with band energies (20 atoms, 36 k-points, bands at 10 k-points, spin-polarised): 73 s on 4 vCPUs (Intel Xeon).", "r²SCAN+SOC single point with band energies, 2 runs (20 atoms, 36 k-points): 2.2 min (bands at 10 k-points) and 10 min (with a search for the band edges over many further k-points) on 16 vCPUs (Intel Xeon).", "Together these used 4.2 vCPU-hours."]}}